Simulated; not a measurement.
{"formula": "SrSbS3", "space_group": "C2/m", "property": "Bader charges", "method": {"name": "r²SCAN+rVV10, with Bader's analysis of the density", "program": "our DFT code", "known_error": "In our tests on over 100 crystals, our DFT code's and VASP's mean charges of an element differed by 0.01 e in the median, and by about 0.3 e at most, in perchlorates, where our DFT code's match a calculation with all the electrons."}, "notes": ["Sites are numbered by element in the order of the structure's list, and are given only where an element's atoms differ by 0.05 e or more.", "A Bader charge is not an oxidation state: in a salt it's usually smaller, and in an alloy it also counts how the atoms share the space.", "Our own script averages the atoms' charges, and gives any maximum of the density on a bond between two like atoms of a non-metal or metalloid to those atoms.", "The values leave out spin–orbit coupling.", "The remaining notes are on the crystal's structure and ground state.", "Without spin–orbit coupling, a narrow gap in r²SCAN+rVV10 of a compound of Sb, Te, Hg or Tl can be too wide as well as too narrow."], "structure": {"cell": {"a": 14.669, "b": 5.394, "c": 7.348, "beta": 112.32}, "sites": [["Sr", "4i", 0.1149, 0, 0.3232], ["Sb", "4i", 0.341, 0, 0.106], ["S", "4i", 0.1359, 0, 0.9162], ["S", "4i", 0.3333, 0, 0.4289], ["S", "4i", 0.4643, 0, 0.8454]], "relaxed_in": "r²SCAN+rVV10", "starting_structure": "a calculated one from the Alexandria database"}, "values": {"mean_charges_e": {"Sr": 1.58, "Sb": 1.24, "S": -0.94}, "charges_of_unlike_sites_e": {"S1": -1.05, "S2": -1.12, "S3": -0.65}, "mean_basin_volumes_Å3": {"Sr": 21.0, "Sb": 21.6, "S": 30.5}}, "ground_state": {"method": "r²SCAN+rVV10", "program": "our DFT code", "energy_above_hull_meV_per_atom": 155, "magnetic_order": "none"}, "run_times": {"this_property": ["Our DFT code, r²SCAN+rVV10 single point with Bader charges (10 atoms, 147 k-points): 10 s on 16 vCPUs (Intel Xeon)."]}}